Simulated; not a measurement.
{"material": "amorphous P₀.₆Ta₀.₄O₂.₅ on GaN", "family": "amorphous insulators on GaN and silicon carbide", "design": {"channel": "GaN", "host": "P", "guest": "Ta", "share": 0.4, "nitrogen": 0}, "what": "one periodic stack of amorphous P₀.₆Ta₀.₄O₂.₅ and GaN(0001), with two interfaces", "formula": "Ga120Ta12H18N120O84P18", "method": "Quenched from the melt with the learned potential PET-MAD, and partly relaxed in r²SCAN with the channel's inner planes held. The barriers use this stack's line-up, HSE06 edges for the channel, and dielectric-dependent PBE0 edges for the vibrating glass. The channel is two mirrored halves, whose backs are capped with hydrogen and face each other across a gap.", "check_against_measurements": {"summary": "Barriers for holes were compared with 18 photoemission values from three groups, mostly of simple oxides on GaN. A change of insulator within one group's values was 0.63 eV off, against 1.03 eV for predicting no change, but among the metal oxides alone it was hardly better than predicting no change. Barriers for electrons failed the same check (1.6 eV off, no better than no change), and oxynitrides, the interface's own dipole and the other properties are unchecked.", "properties": {"barrier for holes": {"bar": "missed, with an error in a change of 0.63 eV, where 0.5 was allowed and predicting no change gives 1.03", "least_change_taken_as_resolved": "0.65 eV"}}, "failed": {"barrier for electrons": "an error in a change of 1.63 eV, against a bar of 0.50 and 1.60 for predicting no change"}}, "caveats": ["The hybrid's gaps of these glasses can miss those of real films by about 2 eV either way. Silica's is 9.9 eV against a measured 8.9 (Afanas'ev and Stesmans, 2000), and MgO's barriers on GaN are 2.3 eV for holes and 0.1 for electrons, against a measured 1.2 and 2.8 (Supardan and colleagues, 2019)."], "caution": "Some of these results are doubtful; see the notes after them.", "quench_ps": 13.8, "barriers_ev": {"electrons": 1.455, "holes": 2.059}, "r2scan_gap_at_one_k_point_ev": 1.688, "largest_force_left_ev_angstrom": 0.124, "structure_from_learned_potential": {"lattice_angstrom": [[9.567, 5.524, 0.0], [-9.567, 5.524, 0.0], [0.0, 0.0, 51.023]], "sites_fractional": [["Ga", 0.004, 0.4994, 0.5514], ["Ga", 0.1695, 0.836, 0.5489], ["Ga", 0.0069, 0.0047, 0.547], ["Ga", 0.1684, 0.3347, 0.5474], ["Ga", 0.3415, 0.6676, 0.5498], ["Ga", 0.3333, 0.169, 0.5477], ["Ga", 0.5045, 0.499, 0.5483], ["Ga", 0.671, 0.8334, 0.5491], ["Ga", 0.5044, 0.0015, 0.5489], ["Ga", 0.6658, 0.325, 0.5519], ["Ga", 0.8407, 0.6709, 0.5503], ["Ga", 0.8374, 0.1658, 0.549], ["N", 0.1728, 0.668, 0.5384], ["N", 0.3363, 0.002, 0.5372], ["N", 0.1699, 0.1702, 0.5342], ["N", 0.3372, 0.5006, 0.5366], ["N", 0.5045, 0.8349, 0.5369], ["N", 0.5055, 0.3333, 0.5374], ["N", 0.6733, 0.6674, 0.5369], ["N", 0.8353, 0.9981, 0.5369], ["N", 0.672, 0.1666, 0.5367], ["N", 0.8335, 0.4977, 0.5396], ["N", 0.0035, 0.8353, 0.5362], ["N", 0.0009, 0.3339, 0.5368], ["Ga", 0.1674, 0.6664, 0.4996], ["Ga", 0.3336, 0.0001, 0.4989], ["Ga", 0.1671, 0.1672, 0.4975], ["Ga", 0.3338, 0.5002, 0.4986], ["Ga", 0.5005, 0.8336, 0.4989], ["Ga", 0.5015, 0.3335, 0.4991], ["Ga", 0.6683, 0.6672, 0.4989], ["Ga", 0.8332, 0.9997, 0.4987], ["Ga", 0.6675, 0.1672, 0.499], ["Ga", 0.8329, 0.4991, 0.5002], ["Ga", 0.0001, 0.8332, 0.4985], ["Ga", 0.9997, 0.3335, 0.4989], ["N", 0.0, 0.5, 0.4865], ["N", 0.1667, 0.8333, 0.4865], ["N", 0.0, 0.0, 0.4865], ["N", 0.1667, 0.3333, 0.4865], ["N", 0.3333, 0.6667, 0.4865], ["N", 0.3333, 0.1667, 0.4865], ["N", 0.5, 0.5, 0.4865], ["N", 0.6667, 0.8333, 0.4865], ["N", 0.5, 0.0, 0.4865], ["N", 0.6667, 0.3333, 0.4865], ["N", 0.8333, 0.6667, 0.4865], ["N", 0.8333, 0.1667, 0.4865], ["Ga", 0.0, 0.5, 0.4481], ["Ga", 0.1667, 0.8333, 0.4481], ["Ga", 0.0, 0.0, 0.4481], ["Ga", 0.1667, 0.3333, 0.4481], ["Ga", 0.3333, 0.6667, 0.4481], ["Ga", 0.3333, 0.1667, 0.4481], ["Ga", 0.5, 0.5, 0.4481], ["Ga", 0.6667, 0.8333, 0.4481], ["Ga", 0.5, 0.0, 0.4481], ["Ga", 0.6667, 0.3333, 0.4481], ["Ga", 0.8333, 0.6667, 0.4481], ["Ga", 0.8333, 0.1667, 0.4481], ["N", 0.1667, 0.6667, 0.4355], ["N", 0.3333, 1.0, 0.4355], ["N", 0.1667, 0.1667, 0.4355], ["N", 0.3333, 0.5, 0.4355], ["N", 0.5, 0.8333, 0.4355], ["N", 0.5, 0.3333, 0.4355], ["N", 0.6667, 0.6667, 0.4355], ["N", 0.8333, 1.0, 0.4355], ["N", 0.6667, 0.1667, 0.4355], ["N", 0.8333, 0.5, 0.4355], ["N", 0.0, 0.8333, 0.4355], ["N", 1.0, 0.3333, 0.4355], ["Ga", 0.1667, 0.6667, 0.3972], ["Ga", 0.3333, 1.0, 0.3972], ["Ga", 0.1667, 0.1667, 0.3972], ["Ga", 0.3333, 0.5, 0.3972], ["Ga", 0.5, 0.8333, 0.3972], ["Ga", 0.5, 0.3333, 0.3972], ["Ga", 0.6667, 0.6667, 0.3972], ["Ga", 0.8333, 1.0, 0.3972], ["Ga", 0.6667, 0.1667, 0.3972], ["Ga", 0.8333, 0.5, 0.3972], ["Ga", 0.0, 0.8333, 0.3972], ["Ga", 1.0, 0.3333, 0.3972], ["N", 0.0, 0.5, 0.3846], ["N", 0.1667, 0.8333, 0.3846], ["N", 0.0, 0.0, 0.3846], ["N", 0.1667, 0.3333, 0.3846], ["N", 0.3333, 0.6667, 0.3846], ["N", 0.3333, 0.1667, 0.3846], ["N", 0.5, 0.5, 0.3846], ["N", 0.6667, 0.8333, 0.3846], ["N", 0.5, 0.0, 0.3846], ["N", 0.6667, 0.3333, 0.3846], ["N", 0.8333, 0.6667, 0.3846], ["N", 0.8333, 0.1667, 0.3846], ["Ga", 0.0, 0.5, 0.3463], ["Ga", 0.1667, 0.8333, 0.3463], ["Ga", 0.0, 0.0, 0.3463], ["Ga", 0.1667, 0.3333, 0.3463], ["Ga", 0.3333, 0.6667, 0.3463], ["Ga", 0.3333, 0.1667, 0.3463], ["Ga", 0.5, 0.5, 0.3463], ["Ga", 0.6667, 0.8333, 0.3463], ["Ga", 0.5, 0.0, 0.3463], ["Ga", 0.6667, 0.3333, 0.3463], ["Ga", 0.8333, 0.6667, 0.3463], ["Ga", 0.8333, 0.1667, 0.3463], ["N", 0.1667, 0.6667, 0.3337], ["N", 0.3333, 1.0, 0.3337], ["N", 0.1667, 0.1667, 0.3337], ["N", 0.3333, 0.5, 0.3337], ["N", 0.5, 0.8333, 0.3337], ["N", 0.5, 0.3333, 0.3337], ["N", 0.6667, 0.6667, 0.3337], ["N", 0.8333, 1.0, 0.3337], ["N", 0.6667, 0.1667, 0.3337], ["N", 0.8333, 0.5, 0.3337], ["N", 0.0, 0.8333, 0.3337], ["N", 1.0, 0.3333, 0.3337], ["H", 0.3333, 1.0, 0.3138], ["H", 0.1667, 0.1667, 0.3138], ["H", 0.3333, 0.5, 0.3138], ["H", 0.5, 0.8333, 0.3138], ["H", 0.6667, 0.6667, 0.3138], ["H", 0.6667, 0.1667, 0.3138], ["H", 0.8333, 0.5, 0.3138], ["H", 0.0, 0.8333, 0.3138], ["H", 1.0, 0.3333, 0.3138], ["Ga", 0.9937, 0.4962, 0.001], ["Ga", 0.165, 0.8274, 0.002], ["Ga", 0.002, 0.993, 0.9992], ["Ga", 0.1597, 0.3233, 0.9993], ["Ga", 0.3271, 0.6574, 0.9998], ["Ga", 0.3331, 0.1652, 0.0001], ["Ga", 0.4976, 0.5019, 0.9989], ["Ga", 0.6688, 0.8346, 0.9979], ["Ga", 0.4959, 0.9933, 0.0004], ["Ga", 0.6615, 0.3274, 0.9987], ["Ga", 0.832, 0.6633, 0.9991], ["Ga", 0.8326, 0.1643, 0.0009], ["N", 0.164, 0.6587, 0.0132], ["N", 0.3313, 0.9971, 0.0131], ["N", 0.1659, 0.1612, 0.0125], ["N", 0.3275, 0.4909, 0.0123], ["N", 0.497, 0.8258, 0.0115], ["N", 0.5002, 0.3364, 0.0118], ["N", 0.6659, 0.6674, 0.0112], ["N", 0.836, 0.998, 0.012], ["N", 0.6626, 0.1621, 0.0127], ["N", 0.8247, 0.4951, 0.0128], ["N", 0.997, 0.8264, 0.0138], ["N", 0.9988, 0.3311, 0.0129], ["Ga", 0.1665, 0.6653, 0.0511], ["Ga", 0.3332, 0.0, 0.051], ["Ga", 0.1664, 0.1657, 0.0506], ["Ga", 0.3325, 0.4982, 0.0505], ["Ga", 0.5, 0.8321, 0.0502], ["Ga", 0.5008, 0.3345, 0.0503], ["Ga", 0.6671, 0.6671, 0.0499], ["Ga", 0.834, 0.9994, 0.0503], ["Ga", 0.6663, 0.1667, 0.0507], ["Ga", 0.8317, 0.4996, 0.0507], ["Ga", 0.9991, 0.8324, 0.0511], ["Ga", 0.0004, 0.3332, 0.0509], ["N", 0.0, 0.5, 0.0634], ["N", 0.1667, 0.8333, 0.0634], ["N", 0.0, 0.0, 0.0634], ["N", 0.1667, 0.3333, 0.0634], ["N", 0.3333, 0.6667, 0.0634], ["N", 0.3333, 0.1667, 0.0634], ["N", 0.5, 0.5, 0.0634], ["N", 0.6667, 0.8333, 0.0634], ["N", 0.5, 0.0, 0.0634], ["N", 0.6667, 0.3333, 0.0634], ["N", 0.8333, 0.6667, 0.0634], ["N", 0.8333, 0.1667, 0.0634], ["Ga", 0.0, 0.5, 0.1018], ["Ga", 0.1667, 0.8333, 0.1018], ["Ga", 0.0, 0.0, 0.1018], ["Ga", 0.1667, 0.3333, 0.1018], ["Ga", 0.3333, 0.6667, 0.1018], ["Ga", 0.3333, 0.1667, 0.1018], ["Ga", 0.5, 0.5, 0.1018], ["Ga", 0.6667, 0.8333, 0.1018], ["Ga", 0.5, 0.0, 0.1018], ["Ga", 0.6667, 0.3333, 0.1018], ["Ga", 0.8333, 0.6667, 0.1018], ["Ga", 0.8333, 0.1667, 0.1018], ["N", 0.1667, 0.6667, 0.1143], ["N", 0.3333, 1.0, 0.1143], ["N", 0.1667, 0.1667, 0.1143], ["N", 0.3333, 0.5, 0.1143], ["N", 0.5, 0.8333, 0.1143], ["N", 0.5, 0.3333, 0.1143], ["N", 0.6667, 0.6667, 0.1143], ["N", 0.8333, 1.0, 0.1143], ["N", 0.6667, 0.1667, 0.1143], ["N", 0.8333, 0.5, 0.1143], ["N", 0.0, 0.8333, 0.1143], ["N", 1.0, 0.3333, 0.1143], ["Ga", 0.1667, 0.6667, 0.1527], ["Ga", 0.3333, 1.0, 0.1527], ["Ga", 0.1667, 0.1667, 0.1527], ["Ga", 0.3333, 0.5, 0.1527], ["Ga", 0.5, 0.8333, 0.1527], ["Ga", 0.5, 0.3333, 0.1527], ["Ga", 0.6667, 0.6667, 0.1527], ["Ga", 0.8333, 1.0, 0.1527], ["Ga", 0.6667, 0.1667, 0.1527], ["Ga", 0.8333, 0.5, 0.1527], ["Ga", 0.0, 0.8333, 0.1527], ["Ga", 1.0, 0.3333, 0.1527], ["N", 0.0, 0.5, 0.1653], ["N", 0.1667, 0.8333, 0.1653], ["N", 0.0, 0.0, 0.1653], ["N", 0.1667, 0.3333, 0.1653], ["N", 0.3333, 0.6667, 0.1653], ["N", 0.3333, 0.1667, 0.1653], ["N", 0.5, 0.5, 0.1653], ["N", 0.6667, 0.8333, 0.1653], ["N", 0.5, 0.0, 0.1653], ["N", 0.6667, 0.3333, 0.1653], ["N", 0.8333, 0.6667, 0.1653], ["N", 0.8333, 0.1667, 0.1653], ["Ga", 0.0, 0.5, 0.2036], ["Ga", 0.1667, 0.8333, 0.2036], ["Ga", 0.0, 0.0, 0.2036], ["Ga", 0.1667, 0.3333, 0.2036], ["Ga", 0.3333, 0.6667, 0.2036], ["Ga", 0.3333, 0.1667, 0.2036], ["Ga", 0.5, 0.5, 0.2036], ["Ga", 0.6667, 0.8333, 0.2036], ["Ga", 0.5, 0.0, 0.2036], ["Ga", 0.6667, 0.3333, 0.2036], ["Ga", 0.8333, 0.6667, 0.2036], ["Ga", 0.8333, 0.1667, 0.2036], ["N", 0.1667, 0.6667, 0.2162], ["N", 0.3333, 1.0, 0.2162], ["N", 0.1667, 0.1667, 0.2162], ["N", 0.3333, 0.5, 0.2162], ["N", 0.5, 0.8333, 0.2162], ["N", 0.5, 0.3333, 0.2162], ["N", 0.6667, 0.6667, 0.2162], ["N", 0.8333, 1.0, 0.2162], ["N", 0.6667, 0.1667, 0.2162], ["N", 0.8333, 0.5, 0.2162], ["N", 0.0, 0.8333, 0.2162], ["N", 1.0, 0.3333, 0.2162], ["H", 0.3333, 1.0, 0.2361], ["H", 0.1667, 0.1667, 0.2361], ["H", 0.3333, 0.5, 0.2361], ["H", 0.5, 0.8333, 0.2361], ["H", 0.6667, 0.6667, 0.2361], ["H", 0.6667, 0.1667, 0.2361], ["H", 0.8333, 0.5, 0.2361], ["H", 0.0, 0.8333, 0.2361], ["H", 1.0, 0.3333, 0.2361], ["O", 0.2433, 0.0572, 0.6603], ["Ta", 0.5106, 0.5439, 0.8475], ["O", 0.6274, 0.2109, 0.8628], ["O", 0.1707, 0.9947, 0.7068], ["Ta", 0.4762, 0.8003, 0.895], ["O", 0.6494, 0.5578, 0.8169], ["O", 0.4741, 0.911, 0.8646], ["P", 0.2436, 0.1334, 0.6862], ["O", 0.6584, 0.7996, 0.5858], ["O", 0.0245, 0.8921, 0.6204], ["O", 0.8075, 0.324, 0.7788], ["O", 0.9825, 0.8613, 0.6731], ["P", 0.1454, 0.4961, 0.8796], ["O", 0.8616, 0.615, 0.8772], ["O", 0.2514, 0.9955, 0.932], ["O", 0.5382, 0.5251, 0.6661], ["O", 0.8802, 0.5693, 0.7576], ["P", 0.9201, 0.5684, 0.8979], ["O", 0.4833, 0.1787, 0.9072], ["O", 0.8424, 0.1409, 0.5847], ["O", 0.0164, 0.6682, 0.919], ["O", 0.1486, 0.7894, 0.967], ["P", 0.6135, 0.6742, 0.651], ["Ta", 0.4324, 0.0435, 0.8806], ["O", 0.6613, 0.9106, 0.9051], ["O", 0.0706, 0.195, 0.8435], ["O", 0.0157, 0.5427, 0.709], ["P", 0.0651, 0.8491, 0.6957], ["O", 0.6347, 0.2692, 0.5868], ["O", 0.3241, 0.3963, 0.8517], ["O", 0.3698, 0.2468, 0.6973], ["P", 0.5482, 0.2711, 0.8494], ["O", 0.2052, 0.3755, 0.8088], ["O", 0.3975, 0.1528, 0.8496], ["O", 0.1129, 0.1498, 0.679], ["O", 0.6583, 0.3783, 0.6494], ["Ta", 0.8288, 0.1415, 0.6201], ["O", 0.7406, 0.6445, 0.6442], ["O", 0.0216, 0.9023, 0.9124], ["O", 0.1632, 0.1785, 0.6224], ["O", 0.1504, 0.8436, 0.5846], ["P", 0.3909, 0.5687, 0.9468], ["O", 0.6787, 0.1405, 0.9267], ["O", 0.5678, 0.4107, 0.8599], ["O", 0.2773, 0.6344, 0.8839], ["O", 0.9847, 0.3391, 0.9275], ["O", 0.8194, 0.1677, 0.9651], ["P", 0.1293, 0.6182, 0.6853], ["P", 0.1719, 0.1857, 0.5925], ["O", 0.3074, 0.1984, 0.5822], ["P", 0.3499, 0.4746, 0.7954], ["O", 0.4172, 0.918, 0.9106], ["P", 0.581, 0.4204, 0.8026], ["Ta", 0.8618, 0.5534, 0.7191], ["O", 0.6425, 0.2889, 0.9616], ["O", 0.303, 0.6102, 0.9641], ["O", 0.5922, 0.3058, 0.8182], ["O", 0.2625, 0.6266, 0.6893], ["Ta", 0.0611, 0.5168, 0.6227], ["O", 0.4983, 0.5517, 0.9632], ["P", 0.1722, 0.3404, 0.84], ["P", 0.0207, 0.7781, 0.6023], ["O", 0.5267, 0.5333, 0.5841], ["Ta", 0.7503, 0.0167, 0.9372], ["O", 0.4782, 0.9866, 0.9643], ["P", 0.5261, 0.6636, 0.5944], ["P", 0.5428, 0.1314, 0.6033], ["O", 0.0431, 0.0519, 0.5819], ["Ta", 0.0561, 0.0258, 0.6473], ["O", 0.0358, 0.5483, 0.662], ["O", 0.1479, 0.7764, 0.6867], ["O", 0.0143, 0.5094, 0.8827], ["O", 0.163, 0.3142, 0.5836], ["O", 0.5108, 0.0065, 0.5843], ["O", 0.5261, 0.6512, 0.625], ["O", 0.6478, 0.8029, 0.6642], ["O", 0.3008, 0.436, 0.9311], ["O", 0.3773, 0.1863, 0.9651], ["O", 0.8501, 0.6755, 0.9629], ["Ta", 0.1078, 0.2677, 0.9286], ["O", 0.1392, 0.4602, 0.8483], ["O", 0.8889, 0.0322, 0.6388], ["O", 0.1227, 0.2692, 0.9645], ["O", 0.1408, 0.3694, 0.8912], ["O", 0.9637, 0.7595, 0.7175], ["O", 0.461, 0.6827, 0.9256], ["O", 0.8856, 0.7102, 0.5859], ["O", 0.424, 0.1198, 0.6176], ["Ta", 0.467, 0.1199, 0.9441], ["O", 0.0263, 0.6766, 0.6213], ["O", 0.0208, 0.492, 0.5862], ["O", 0.7522, 0.5399, 0.6889], ["O", 0.0216, 0.9586, 0.9649], ["O", 0.4361, 0.59, 0.816], ["O", 0.9326, 0.4599, 0.9671], ["O", 0.6898, 0.8771, 0.9625], ["O", 0.2351, 0.9868, 0.8836], ["O", 0.4238, 0.372, 0.7979], ["O", 0.9319, 0.0849, 0.9261], ["P", 0.7704, 0.4105, 0.7636], ["O", 0.3457, 0.5118, 0.7685], ["O", 0.6518, 0.1216, 0.6233], ["Ta", 0.8226, 0.3301, 0.9425], ["Ta", 0.0179, 0.806, 0.9474], ["O", 0.9534, 0.3157, 0.6308], ["O", 0.6395, 0.4236, 0.7749], ["O", 0.1903, 0.1629, 0.9088], ["O", 0.8099, 0.4336, 0.9128], ["P", 0.1732, 0.0164, 0.909], ["O", 0.3983, 0.668, 0.5845], ["P", 0.671, 0.5014, 0.662], ["O", 0.2357, 0.5706, 0.6246], ["O", 0.5397, 0.682, 0.8689], ["O", 0.725, 0.3713, 0.7338]]}, "structure_after_r2scan": {"lattice_angstrom": [[9.567, 5.524, 0.0], [-9.567, 5.524, 0.0], [0.0, 0.0, 51.023]], "sites_fractional": [["Ga", 0.0033, 0.4994, 0.5515], ["Ga", 0.1672, 0.8348, 0.5493], ["Ga", 0.005, 0.0049, 0.5471], ["Ga", 0.1683, 0.3358, 0.5475], ["Ga", 0.3391, 0.6686, 0.5496], ["Ga", 0.3322, 0.169, 0.548], ["Ga", 0.5031, 0.5006, 0.549], ["Ga", 0.6692, 0.8341, 0.5494], ["Ga", 0.5034, 0.0029, 0.5497], ["Ga", 0.6663, 0.3271, 0.5522], ["Ga", 0.8387, 0.6714, 0.55], ["Ga", 0.8365, 0.1664, 0.5493], ["N", 0.171, 0.6681, 0.5383], ["N", 0.3345, 0.0015, 0.5377], ["N", 0.1693, 0.1707, 0.5344], ["N", 0.3367, 0.5018, 0.5367], ["N", 0.5035, 0.8368, 0.5372], ["N", 0.5045, 0.3345, 0.538], ["N", 0.6714, 0.6681, 0.5371], ["N", 0.8338, 0.9985, 0.537], ["N", 0.671, 0.1675, 0.5371], ["N", 0.8333, 0.4989, 0.5396], ["N", 0.0028, 0.8361, 0.5363], ["N", 0.0004, 0.334, 0.537], ["Ga", 0.1672, 0.6665, 0.4995], ["Ga", 0.3334, 0.9999, 0.4991], ["Ga", 0.1671, 0.1674, 0.4975], ["Ga", 0.3338, 0.5003, 0.4986], ["Ga", 0.5005, 0.8341, 0.499], ["Ga", 0.5014, 0.3338, 0.4993], ["Ga", 0.6679, 0.6672, 0.499], ["Ga", 0.8329, 0.9997, 0.4987], ["Ga", 0.6673, 0.1671, 0.4991], ["Ga", 0.8329, 0.4992, 0.5001], ["Ga", 0.0002, 0.8334, 0.4985], ["Ga", 0.9997, 0.3335, 0.4989], ["N", 0.0, 0.5, 0.4865], ["N", 0.1667, 0.8333, 0.4865], ["N", 0.0, 0.0, 0.4865], ["N", 0.1667, 0.3333, 0.4865], ["N", 0.3333, 0.6667, 0.4865], ["N", 0.3333, 0.1667, 0.4865], ["N", 0.5, 0.5, 0.4865], ["N", 0.6667, 0.8333, 0.4865], ["N", 0.5, 0.0, 0.4865], ["N", 0.6667, 0.3333, 0.4865], ["N", 0.8333, 0.6667, 0.4865], ["N", 0.8333, 0.1667, 0.4865], ["Ga", 0.0, 0.5, 0.4481], ["Ga", 0.1667, 0.8333, 0.4481], ["Ga", 0.0, 0.0, 0.4481], ["Ga", 0.1667, 0.3333, 0.4481], ["Ga", 0.3333, 0.6667, 0.4481], ["Ga", 0.3333, 0.1667, 0.4481], ["Ga", 0.5, 0.5, 0.4481], ["Ga", 0.6667, 0.8333, 0.4481], ["Ga", 0.5, 0.0, 0.4481], ["Ga", 0.6667, 0.3333, 0.4481], ["Ga", 0.8333, 0.6667, 0.4481], ["Ga", 0.8333, 0.1667, 0.4481], ["N", 0.1667, 0.6667, 0.4355], ["N", 0.3333, 1.0, 0.4355], ["N", 0.1667, 0.1667, 0.4355], ["N", 0.3333, 0.5, 0.4355], ["N", 0.5, 0.8333, 0.4355], ["N", 0.5, 0.3333, 0.4355], ["N", 0.6667, 0.6667, 0.4355], ["N", 0.8333, 1.0, 0.4355], ["N", 0.6667, 0.1667, 0.4355], ["N", 0.8333, 0.5, 0.4355], ["N", 0.0, 0.8333, 0.4355], ["N", 1.0, 0.3333, 0.4355], ["Ga", 0.1667, 0.6667, 0.3972], ["Ga", 0.3333, 1.0, 0.3972], ["Ga", 0.1667, 0.1667, 0.3972], ["Ga", 0.3333, 0.5, 0.3972], ["Ga", 0.5, 0.8333, 0.3972], ["Ga", 0.5, 0.3333, 0.3972], ["Ga", 0.6667, 0.6667, 0.3972], ["Ga", 0.8333, 1.0, 0.3972], ["Ga", 0.6667, 0.1667, 0.3972], ["Ga", 0.8333, 0.5, 0.3972], ["Ga", 0.0, 0.8333, 0.3972], ["Ga", 1.0, 0.3333, 0.3972], ["N", 0.0, 0.5, 0.3846], ["N", 0.1667, 0.8333, 0.3846], ["N", 0.0, 0.0, 0.3846], ["N", 0.1667, 0.3333, 0.3846], ["N", 0.3333, 0.6667, 0.3846], ["N", 0.3333, 0.1667, 0.3846], ["N", 0.5, 0.5, 0.3846], ["N", 0.6667, 0.8333, 0.3846], ["N", 0.5, 0.0, 0.3846], ["N", 0.6667, 0.3333, 0.3846], ["N", 0.8333, 0.6667, 0.3846], ["N", 0.8333, 0.1667, 0.3846], ["Ga", 0.0, 0.5, 0.3463], ["Ga", 0.1667, 0.8333, 0.3463], ["Ga", 0.0, 0.0, 0.3463], ["Ga", 0.1667, 0.3333, 0.3463], ["Ga", 0.3333, 0.6667, 0.3463], ["Ga", 0.3333, 0.1667, 0.3463], ["Ga", 0.5, 0.5, 0.3463], ["Ga", 0.6667, 0.8333, 0.3463], ["Ga", 0.5, 0.0, 0.3463], ["Ga", 0.6667, 0.3333, 0.3463], ["Ga", 0.8333, 0.6667, 0.3463], ["Ga", 0.8333, 0.1667, 0.3463], ["N", 0.1667, 0.6667, 0.3337], ["N", 0.3333, 1.0, 0.3337], ["N", 0.1667, 0.1667, 0.3337], ["N", 0.3333, 0.5, 0.3337], ["N", 0.5, 0.8333, 0.3337], ["N", 0.5, 0.3333, 0.3337], ["N", 0.6667, 0.6667, 0.3337], ["N", 0.8333, 1.0, 0.3337], ["N", 0.6667, 0.1667, 0.3337], ["N", 0.8333, 0.5, 0.3337], ["N", 0.0, 0.8333, 0.3337], ["N", 1.0, 0.3333, 0.3337], ["H", 0.3333, 1.0, 0.3138], ["H", 0.1667, 0.1667, 0.3138], ["H", 0.3333, 0.5, 0.3138], ["H", 0.5, 0.8333, 0.3138], ["H", 0.6667, 0.6667, 0.3138], ["H", 0.6667, 0.1667, 0.3138], ["H", 0.8333, 0.5, 0.3138], ["H", 0.0, 0.8333, 0.3138], ["H", 1.0, 0.3333, 0.3138], ["Ga", 0.994, 0.4991, 0.0015], ["Ga", 0.1646, 0.8306, 0.0024], ["Ga", 0.0014, 0.9966, 0.0], ["Ga", 0.1603, 0.3269, 0.9993], ["Ga", 0.3265, 0.6602, 0.0007], ["Ga", 0.3337, 0.1677, 0.0007], ["Ga", 0.4973, 0.5062, 0.9992], ["Ga", 0.6694, 0.8385, 0.9983], ["Ga", 0.4961, 0.9966, 0.0008], ["Ga", 0.6612, 0.3306, 0.9994], ["Ga", 0.8329, 0.6669, 0.9995], ["Ga", 0.8324, 0.1679, 0.0014], ["N", 0.1636, 0.6621, 0.0134], ["N", 0.3317, 0.9996, 0.0133], ["N", 0.1664, 0.165, 0.0125], ["N", 0.3274, 0.4936, 0.0126], ["N", 0.4972, 0.8287, 0.0117], ["N", 0.5002, 0.3402, 0.012], ["N", 0.6664, 0.6706, 0.0113], ["N", 0.8358, 0.0018, 0.0124], ["N", 0.6625, 0.1651, 0.013], ["N", 0.8249, 0.4978, 0.013], ["N", 0.9973, 0.8298, 0.0141], ["N", 0.9995, 0.3339, 0.013], ["Ga", 0.1663, 0.6658, 0.0513], ["Ga", 0.3332, 0.0002, 0.0512], ["Ga", 0.1665, 0.1664, 0.0506], ["Ga", 0.3324, 0.4983, 0.0507], ["Ga", 0.5001, 0.8326, 0.0504], ["Ga", 0.5008, 0.3352, 0.0504], ["Ga", 0.6671, 0.6675, 0.05], ["Ga", 0.8339, 0.9999, 0.0506], ["Ga", 0.6661, 0.167, 0.0509], ["Ga", 0.8316, 0.5, 0.0508], ["Ga", 0.9991, 0.8327, 0.0513], ["Ga", 0.0006, 0.3336, 0.0509], ["N", 0.0, 0.5, 0.0634], ["N", 0.1667, 0.8333, 0.0634], ["N", 0.0, 0.0, 0.0634], ["N", 0.1667, 0.3333, 0.0634], ["N", 0.3333, 0.6667, 0.0634], ["N", 0.3333, 0.1667, 0.0634], ["N", 0.5, 0.5, 0.0634], ["N", 0.6667, 0.8333, 0.0634], ["N", 0.5, 0.0, 0.0634], ["N", 0.6667, 0.3333, 0.0634], ["N", 0.8333, 0.6667, 0.0634], ["N", 0.8333, 0.1667, 0.0634], ["Ga", 0.0, 0.5, 0.1018], ["Ga", 0.1667, 0.8333, 0.1018], ["Ga", 0.0, 0.0, 0.1018], ["Ga", 0.1667, 0.3333, 0.1018], ["Ga", 0.3333, 0.6667, 0.1018], ["Ga", 0.3333, 0.1667, 0.1018], ["Ga", 0.5, 0.5, 0.1018], ["Ga", 0.6667, 0.8333, 0.1018], ["Ga", 0.5, 0.0, 0.1018], ["Ga", 0.6667, 0.3333, 0.1018], ["Ga", 0.8333, 0.6667, 0.1018], ["Ga", 0.8333, 0.1667, 0.1018], ["N", 0.1667, 0.6667, 0.1143], ["N", 0.3333, 1.0, 0.1143], ["N", 0.1667, 0.1667, 0.1143], ["N", 0.3333, 0.5, 0.1143], ["N", 0.5, 0.8333, 0.1143], ["N", 0.5, 0.3333, 0.1143], ["N", 0.6667, 0.6667, 0.1143], ["N", 0.8333, 1.0, 0.1143], ["N", 0.6667, 0.1667, 0.1143], ["N", 0.8333, 0.5, 0.1143], ["N", 0.0, 0.8333, 0.1143], ["N", 1.0, 0.3333, 0.1143], ["Ga", 0.1667, 0.6667, 0.1527], ["Ga", 0.3333, 1.0, 0.1527], ["Ga", 0.1667, 0.1667, 0.1527], ["Ga", 0.3333, 0.5, 0.1527], ["Ga", 0.5, 0.8333, 0.1527], ["Ga", 0.5, 0.3333, 0.1527], ["Ga", 0.6667, 0.6667, 0.1527], ["Ga", 0.8333, 1.0, 0.1527], ["Ga", 0.6667, 0.1667, 0.1527], ["Ga", 0.8333, 0.5, 0.1527], ["Ga", 0.0, 0.8333, 0.1527], ["Ga", 1.0, 0.3333, 0.1527], ["N", 0.0, 0.5, 0.1653], ["N", 0.1667, 0.8333, 0.1653], ["N", 0.0, 0.0, 0.1653], ["N", 0.1667, 0.3333, 0.1653], ["N", 0.3333, 0.6667, 0.1653], ["N", 0.3333, 0.1667, 0.1653], ["N", 0.5, 0.5, 0.1653], ["N", 0.6667, 0.8333, 0.1653], ["N", 0.5, 0.0, 0.1653], ["N", 0.6667, 0.3333, 0.1653], ["N", 0.8333, 0.6667, 0.1653], ["N", 0.8333, 0.1667, 0.1653], ["Ga", 0.0, 0.5, 0.2036], ["Ga", 0.1667, 0.8333, 0.2036], ["Ga", 0.0, 0.0, 0.2036], ["Ga", 0.1667, 0.3333, 0.2036], ["Ga", 0.3333, 0.6667, 0.2036], ["Ga", 0.3333, 0.1667, 0.2036], ["Ga", 0.5, 0.5, 0.2036], ["Ga", 0.6667, 0.8333, 0.2036], ["Ga", 0.5, 0.0, 0.2036], ["Ga", 0.6667, 0.3333, 0.2036], ["Ga", 0.8333, 0.6667, 0.2036], ["Ga", 0.8333, 0.1667, 0.2036], ["N", 0.1667, 0.6667, 0.2162], ["N", 0.3333, 1.0, 0.2162], ["N", 0.1667, 0.1667, 0.2162], ["N", 0.3333, 0.5, 0.2162], ["N", 0.5, 0.8333, 0.2162], ["N", 0.5, 0.3333, 0.2162], ["N", 0.6667, 0.6667, 0.2162], ["N", 0.8333, 1.0, 0.2162], ["N", 0.6667, 0.1667, 0.2162], ["N", 0.8333, 0.5, 0.2162], ["N", 0.0, 0.8333, 0.2162], ["N", 1.0, 0.3333, 0.2162], ["H", 0.3333, 1.0, 0.2361], ["H", 0.1667, 0.1667, 0.2361], ["H", 0.3333, 0.5, 0.2361], ["H", 0.5, 0.8333, 0.2361], ["H", 0.6667, 0.6667, 0.2361], ["H", 0.6667, 0.1667, 0.2361], ["H", 0.8333, 0.5, 0.2361], ["H", 0.0, 0.8333, 0.2361], ["H", 1.0, 0.3333, 0.2361], ["O", 0.2432, 0.0744, 0.6608], ["Ta", 0.5159, 0.5778, 0.8488], ["O", 0.615, 0.2332, 0.8611], ["O", 0.1699, 0.9929, 0.7064], ["Ta", 0.4713, 0.8207, 0.8975], ["O", 0.6569, 0.5882, 0.8193], ["O", 0.467, 0.9272, 0.8666], ["P", 0.2288, 0.1365, 0.6872], ["O", 0.6488, 0.8036, 0.5862], ["O", 0.0233, 0.8914, 0.6199], ["O", 0.8395, 0.4022, 0.7884], ["O", 0.9883, 0.8567, 0.6716], ["P", 0.1432, 0.517, 0.8803], ["O", 0.8543, 0.6298, 0.8786], ["O", 0.2438, 0.0037, 0.9325], ["O", 0.5154, 0.5317, 0.6669], ["O", 0.8777, 0.6108, 0.7576], ["P", 0.9159, 0.5825, 0.8985], ["O", 0.4824, 0.1967, 0.9077], ["O", 0.8428, 0.144, 0.5851], ["O", 0.0167, 0.6818, 0.9191], ["O", 0.1496, 0.8016, 0.9673], ["P", 0.5876, 0.6843, 0.6528], ["Ta", 0.4297, 0.0665, 0.8806], ["O", 0.6577, 0.9252, 0.9064], ["O", 0.0746, 0.2447, 0.8366], ["O", 0.9919, 0.5375, 0.7089], ["P", 0.0663, 0.8473, 0.6952], ["O", 0.6414, 0.2786, 0.5876], ["O", 0.3265, 0.4317, 0.8488], ["O", 0.3446, 0.2536, 0.7001], ["P", 0.5319, 0.2945, 0.8497], ["O", 0.223, 0.4517, 0.8066], ["O", 0.3818, 0.1782, 0.8519], ["O", 0.0891, 0.1356, 0.6802], ["O", 0.6552, 0.4037, 0.6505], ["Ta", 0.8293, 0.1421, 0.6204], ["O", 0.7266, 0.6696, 0.6491], ["O", 0.0163, 0.9149, 0.9125], ["O", 0.1579, 0.1786, 0.6224], ["O", 0.1391, 0.8258, 0.5852], ["P", 0.3876, 0.5806, 0.9474], ["O", 0.68, 0.1541, 0.9273], ["O", 0.5589, 0.4342, 0.8615], ["O", 0.2696, 0.6549, 0.8877], ["O", 0.9848, 0.3524, 0.9276], ["O", 0.821, 0.1802, 0.9657], ["P", 0.113, 0.607, 0.6861], ["P", 0.1693, 0.184, 0.5924], ["O", 0.3021, 0.1878, 0.583], ["P", 0.3745, 0.5475, 0.7953], ["O", 0.4219, 0.9467, 0.9129], ["P", 0.5802, 0.4572, 0.8032], ["Ta", 0.8464, 0.559, 0.7199], ["O", 0.6432, 0.2963, 0.9623], ["O", 0.2945, 0.6117, 0.9653], ["O", 0.5638, 0.3273, 0.8183], ["O", 0.2352, 0.5967, 0.6919], ["Ta", 0.0529, 0.5167, 0.623], ["O", 0.4934, 0.5608, 0.9638], ["P", 0.1795, 0.3906, 0.8362], ["P", 0.0077, 0.771, 0.6023], ["O", 0.5177, 0.537, 0.585], ["Ta", 0.7532, 0.0298, 0.9382], ["O", 0.4847, 0.9941, 0.9647], ["P", 0.5163, 0.6678, 0.5945], ["P", 0.5473, 0.142, 0.6042], ["O", 0.0379, 0.052, 0.5821], ["Ta", 0.052, 0.0245, 0.6468], ["O", 0.0217, 0.5468, 0.6622], ["O", 0.1495, 0.7713, 0.6885], ["O", 0.007, 0.5212, 0.8835], ["O", 0.1683, 0.3167, 0.5837], ["O", 0.5073, 0.0151, 0.5853], ["O", 0.515, 0.6591, 0.6252], ["O", 0.6026, 0.8055, 0.6664], ["O", 0.302, 0.4531, 0.9301], ["O", 0.3784, 0.1841, 0.9659], ["O", 0.8538, 0.6848, 0.9635], ["Ta", 0.1095, 0.2825, 0.9279], ["O", 0.1471, 0.503, 0.8486], ["O", 0.8819, 0.0266, 0.6396], ["O", 0.1278, 0.2812, 0.9638], ["O", 0.1396, 0.3872, 0.8901], ["O", 0.9603, 0.762, 0.7167], ["O", 0.459, 0.7041, 0.9281], ["O", 0.8739, 0.7145, 0.5858], ["O", 0.4351, 0.137, 0.6197], ["Ta", 0.4702, 0.1244, 0.944], ["O", 0.9972, 0.6626, 0.6216], ["O", 0.0166, 0.4898, 0.5864], ["O", 0.721, 0.5444, 0.6926], ["O", 0.0185, 0.9673, 0.9655], ["O", 0.4585, 0.6471, 0.8182], ["O", 0.9349, 0.4708, 0.9676], ["O", 0.6956, 0.8896, 0.9632], ["O", 0.2309, 0.997, 0.8841], ["O", 0.4317, 0.431, 0.7963], ["O", 0.9334, 0.0986, 0.9266], ["P", 0.7884, 0.4574, 0.7684], ["O", 0.3833, 0.6013, 0.7692], ["O", 0.6554, 0.1278, 0.624], ["Ta", 0.8233, 0.3443, 0.9428], ["Ta", 0.0193, 0.8185, 0.9475], ["O", 0.9568, 0.3154, 0.6316], ["O", 0.6454, 0.4578, 0.7766], ["O", 0.1892, 0.1748, 0.9089], ["O", 0.8067, 0.4502, 0.914], ["P", 0.1685, 0.0267, 0.9093], ["O", 0.3871, 0.6702, 0.585], ["P", 0.6552, 0.5184, 0.6641], ["O", 0.2293, 0.5849, 0.6265], ["O", 0.5367, 0.7033, 0.8724], ["O", 0.743, 0.3869, 0.7403]]}, "definitions": "The barrier for holes is the channel's valence edge less the insulator's, and that for electrons is the insulator's conduction edge less the channel's. By our own rule, the glass's valence edge passes over one filled level for every 20 anions, which in oxides usually puts it 0.2 to 0.7 eV under the highest, and with nitrogen can put it further. Its conduction edge passes over up to as many empty levels that are spread over fewer than ten atoms.", "notes_on_the_results": {"known_limit": "Against 12 measured cases on GaN and SiC, ten of this method's conduction edges were within about 0.8 eV, as often high as low. MgO's was about 3 eV too low, and that of an oxide of Al and Ti 1.5 eV too high. So a change in the barrier for electrons between insulators was no better than predicting none. "}, "run_times": ["r²SCAN and HSE06 on the channel's crystal (4 atoms): 11 s on 16 vCPUs (Intel Xeon).", "melt, quench and vibrations of the glass with PET-MAD, 6 runs (105 atoms): 1,530 to 1,684 s each on 4 vCPUs (AMD EPYC).", "r²SCAN relaxation of the glass in the DFT code, 6 runs (105 atoms): 184 to 747 s each on 16 vCPUs (AMD EPYC).", "levels of the glass in the DFT code, once with HSE06 and twice with dielectric-dependent PBE0, 6 runs (105 atoms): 225 to 333 s each on 16 vCPUs (AMD EPYC).", "melt and quench of the insulator on the channel with PET-MAD, 10 runs (282 atoms): 1,010 to 1,637 s each on 16 vCPUs (AMD EPYC, Intel Xeon).", "r²SCAN relaxation of the stack in the DFT code, 10 runs (372 atoms): 543 to 917 s each on 16 vCPUs (AMD EPYC)."]}